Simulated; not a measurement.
{"formula": "ScMg3In4", "space_group": "I4/mmm", "property": "plasma frequency and Fermi velocity", "method": {"name": "r²SCAN", "program": "The DFT code and BoltzTraP2 26.3.1", "known_error": "In our tests on 28 metals, its plasma frequencies missed the measured ones by 13% in the median and were mostly too high, most of all in the magnets Fe and FeSn, at 1.7 and 2.6 times the measured."}, "notes": ["BoltzTraP2 interpolated the bands from 712 irreducible k-points. The sums over the Fermi surface are at 300 K, without spin–orbit coupling. The plasma frequency is Drude's, unscreened. All electrons are taken to have one mean free path λ, which isn't calculated. Correlations that make electrons heavier are left out."], "values": {"plasma_frequency_eV": 5.55, "rms_fermi_velocity_1e5_m_per_s": 8.24, "resistivity_times_mean_free_path_1e-16_ohm_m2": 14.0, "lowest_plasma_frequency_eV": 5.04, "highest_plasma_frequency_eV": 5.79, "resistivity_times_mean_free_path_along_best_axis_1e-16_ohm_m2": 13.2, "resistivity_times_mean_free_path_along_worst_axis_1e-16_ohm_m2": 15.8}, "structure": {"cell": {"a": 4.547, "c": 17.234}, "sites": [["Sc", "2a", 0, 0, 0], ["Mg", "2b", 0, 0, 0.5], ["Mg", "4e", 0, 0, 0.2471], ["In", "8g", 0, 0.5, 0.1245]], "relaxed_in": "r²SCAN", "starting_structure": "a calculated one from the Alexandria database"}, "ground_state": {"method": "r²SCAN", "program": "dft", "energy_above_hull_meV_per_atom": 34, "magnetic_order": "none"}, "notes_on_the_results": {"notes": ["The plasma frequency is 5.79 eV in the ab plane and 5.04 along c, with a root mean square of 5.55. On their own k-mesh, these sums have 0.39 states per eV and atom at the Fermi level.", "The resistivity times λ is 13.2 × 10⁻¹⁶ Ω m² in the ab plane and 15.8 along c, with a harmonic mean of 14.0."]}, "run_times": {"this_property": ["r²SCAN single point with band energies, 2 runs (8 atoms, 243 k-points): 12 s (bands at 48 k-points) and 13 s (bands at 108 k-points) on 4 vCPUs (AMD EPYC).", "r²SCAN single point with band energies, 5 runs (8 atoms, 243 k-points): from 9 s (bands at 264 k-points) to 15 s (bands at 712 k-points) on 16 vCPUs (AMD EPYC), summing to 53 s.", "BoltzTraP2, band interpolation and Boltzmann transport, 4 runs (8 atoms, 6 bands): from 9 s (264 irreducible k-points) to 15 s (712 irreducible k-points) on 4 vCPUs (AMD EPYC), summing to 45 s.", "Together these used 19 vCPU-minutes."]}}